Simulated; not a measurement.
{"guest": "Sb", "face": "ε-TaN(10-11)", "about": "Sb in place of Ta, from the face inwards. That bears on whether it gathers at the face of a growing film of TaN, or is buried in it. The face was cut from the crystal with a = 5.21, c = 2.91 Å, with N outermost.", "method": "Plane-wave PAW DFT in VASP 6.6.1, with its usual datasets at 450 eV. rev-vdW-DF2 made the structures, from the proposals of the learned potential PET-MAD. RPBE, BEEF-vdW and r²SCAN+rVV10 are single points on those, with all lengths scaled to each one's own lattice. The face is an ideal one, in a small cell with no other defect, and energies are electronic unless they say otherwise. The slab is Ta45N45, 11.6 Å thick with its lowest 33 atoms held, in a cell of 0.84 nm² by 25.2 Å. Its k-mesh is 2×2 shifted for structures and 4×4 shifted for energies, which are extrapolated from a Gaussian smearing of 0.2 eV, and have a dipole correction. The slab's runs have no spin, and each state was tested for a magnet from one start in rev-vdW-DF2. Against rev-vdW-DF2's, lengths are +0.8% in RPBE, +0.4% in BEEF-vdW, -0.2% in r²SCAN+rVV10. The guest is counted from SbH3 less 3/2 H2, in the gas, and the atom that it replaces from solid Ta, which needn't be in equilibrium with this compound.", "search": "One Ta atom was replaced in each of 4 of its planes, which belong to 2 unlike sublattices. Energies are compared within each. At each site, PET-MAD relaxed 32 starts up to 1.5 Å off the site, and DFT the lowest one or two that stayed within 2.4 Å of it and left the other atoms on theirs. Any structure in which whole planes of the film had slid was set aside, even if lower, since these values are for the unfaulted film. The guest may be lower between the atoms, on top of the face, or where a neighbour has filled the site, none of which is sought here, and nor is any barrier.", "known_errors": ["Our check against measurements, mostly quoted ones, had only lone atoms in pure metals, with no halogen and only two on a lattice site. It added the interstitials' zero-point energies. For the deepest H's energy against the enthalpy of solution in the bulk, in 14 cases (H), rev-vdW-DF2 was off by a mean 0.11 eV (24% of their mean size), and by 21% in the changes between them, which met our mark. The first figure is 42% in RPBE, 52% in BEEF-vdW and 23% in r²SCAN+rVV10. For the face's state against the deepest, beside the enthalpy of segregation, in 15 cases (C, S, Si and H), rev-vdW-DF2 was off by a mean 0.29 eV (23% of their mean size), and by 56% in the changes between them, which missed our mark. The first figure is 25% in RPBE, 25% in BEEF-vdW and 30% in r²SCAN+rVV10. Those on a lattice site were off by 0.70 eV (50%) and 0.75 eV (79%), against measurements that we had marked beforehand as weak.", "In random samples, the differences between a case's states and tops moved by a mean 0.01 eV (1% of their mean size) and at most 0.10 eV, in 174 cases, with two more k-points each way in rev-vdW-DF2. Lone atoms' formation energies then moved by a mean 0.01 eV (1% of their mean size) and at most 0.14 eV, in 171 cases. The Bader charges' grid wasn't tested.", "Our DFT code, a second code with its own datasets, differed on the energies between states and tops by a mean 0.02 eV (1% of their mean size) and at most 0.14 eV, in 122 cases, and in r²SCAN+rVV10 by a mean 0.02 eV (1% of their mean size) and at most 0.15 eV, in 122 cases. It didn't repeat the formation energies.", "On lattice sites, a larger slab moved those differences in rev-vdW-DF2 by a mean 0.11 eV (13% of their mean size) and at most 0.53 eV, in 18 cases, and the formation energies by a mean 0.09 eV (5% of their mean size) and at most 0.59 eV, in 20 cases.", "Between the atoms, a larger slab moved those differences in rev-vdW-DF2 by a mean 0.08 eV (4% of their mean size) and at most 0.37 eV, in 9 cases, and the formation energies by a mean 0.05 eV (4% of their mean size) and at most 0.20 eV, in 9 cases.", "With three times the starts, on the same potential, 1 of 119 states and 1 of 15 tops were new or over 0.05 eV lower."], "sites": [{"site_under_the_outermost_atoms_Å": 0.6, "sublattice": "A", "the_guest_lies": "beside or over the vacancy, rather than in it", "formation_energy_eV": {"rev-vdW-DF2": 0.12, "RPBE": 0.45, "BEEF-vdW": 0.01, "r²SCAN+rVV10": 0.33, "range": "0.44 eV, 193% of their mean size", "signs": "too near zero to tell"}, "in_rev-vdW-DF2": {"move_off_the_site_Å": 1.56, "height_over_the_clean_face's_outermost_atoms_Å": 0.69, "nearest_neighbours_Å": {"N": [2.11, 2.42], "Ta": [2.98, 3.03]}, "bader_charge_e": 0.56, "largest_move_of_a_film_atom_Å": 0.12, "it_and_its_neighbours_Å": "Sb 0.00 0.00 0.69; N 1.13 1.66 0.01; N -0.83 -1.66 -0.87; Ta -0.47 2.22 -1.25; Ta -2.51 -0.59 -0.91"}}, {"site_under_the_outermost_atoms_Å": 0.9, "sublattice": "B", "the_guest_lies": "beside or over the vacancy, rather than in it", "formation_energy_eV": {"rev-vdW-DF2": 0.97, "RPBE": 1.21, "BEEF-vdW": 0.88, "r²SCAN+rVV10": 1.23, "range": "0.35 eV, 33% of their mean size", "signs": "agree"}, "energy_over_that_at_3.3_Å_eV": {"rev-vdW-DF2": -2.33, "RPBE": -2.52, "BEEF-vdW": -2.52, "r²SCAN+rVV10": -2.51, "range": "0.19 eV, 8% of their mean size", "signs": "agree"}, "in_rev-vdW-DF2": {"move_off_the_site_Å": 1.85, "height_over_the_clean_face's_outermost_atoms_Å": 0.7, "nearest_neighbours_Å": {"N": [2.13, 2.24], "Ta": [2.94, 2.99]}, "bader_charge_e": 0.59, "largest_move_of_a_film_atom_Å": 0.27, "it_and_its_neighbours_Å": "Sb 0.00 0.00 0.70; N -2.06 0.19 0.16; N 1.71 -0.16 -0.74; Ta -2.07 -1.66 -0.57; Ta 0.89 -2.10 -1.23"}}, {"site_under_the_outermost_atoms_Å": 3.3, "sublattice": "B", "the_guest_lies": "in the site", "formation_energy_eV": {"rev-vdW-DF2": 3.3, "RPBE": 3.73, "BEEF-vdW": 3.4, "r²SCAN+rVV10": 3.74, "range": "0.44 eV, 12% of their mean size", "signs": "agree"}, "in_rev-vdW-DF2": {"move_off_the_site_Å": 0.03, "height_over_the_clean_face's_outermost_atoms_Å": -3.33, "nearest_neighbours_Å": {"N": [2.19, 2.2, 2.3], "Ta": [2.87, 2.89]}, "bader_charge_e": 0.7, "largest_move_of_a_film_atom_Å": 0.25, "it_and_its_neighbours_Å": "Sb 0.00 0.00 -3.33; N 1.79 -1.26 -3.29; N -0.02 1.95 -4.35; N -1.87 -0.73 -2.22; Ta 0.82 1.21 -0.86; Ta -0.91 -1.29 -5.76"}}, {"site_under_the_outermost_atoms_Å": 3.7, "sublattice": "A", "outcome": "No minimum was found with the guest on that site. DFT's starts ended 2 with one of the film's atoms moved by over 1.5 Å."}], "doubts": ["Some of these results are doubtful; see the notes after them."], "notes_on_the_results": {"doubts": ["The state at 0.6 Å isn't the lowest that was found. A structure with one of the film's atoms moved by over 1.5 Å lies 0.59 eV lower, in rev-vdW-DF2 on the structures' mesh, and such structures weren't sought for themselves.", "The state at 0.9 Å isn't the lowest that was found. A structure with one of the film's atoms moved by over 1.5 Å lies 0.53 eV lower, in rev-vdW-DF2 on the structures' mesh, and such structures weren't sought for themselves."]}, "run_times": ["rev-vdW-DF2 single points on a crystal at several volumes in VASP, 2 runs (1 to 6 atoms): 398 to 472 s each on 16 vCPUs (AMD EPYC).", "RPBE single points on a crystal at several volumes in VASP, 2 runs (1 to 6 atoms): 25 to 100 s each on 16 vCPUs (AMD EPYC).", "BEEF-vdW single points on a crystal at several volumes in VASP, 2 runs (1 to 6 atoms): 386 to 478 s each on 16 vCPUs (AMD EPYC).", "r²SCAN+rVV10 single points on a crystal at several volumes in VASP, 2 runs (1 to 6 atoms): 97 to 345 s each on 16 vCPUs (AMD EPYC, Intel Xeon).", "a search with the learned potential PET-MAD, 5 runs (90 atoms): 58 to 102 s each on 16 vCPUs (AMD EPYC, Intel Xeon).", "rev-vdW-DF2 relaxation of a slab in VASP, with the learned potential PET-MAD choosing the steps, 10 runs (90 atoms): 562 to 1,839 s each on 16 vCPUs (AMD EPYC, Intel Xeon).", "rev-vdW-DF2 single point on a slab in VASP, with Bader's charges by critic2, 5 runs (90 atoms): 1,022 to 1,262 s each on 16 vCPUs (AMD EPYC, Intel Xeon).", "RPBE, BEEF-vdW and r²SCAN+rVV10 single points on a slab in VASP, 4 runs (90 atoms): 4,599 to 7,329 s each on 16 vCPUs (AMD EPYC, Intel Xeon).", "rev-vdW-DF2 test for spin in VASP, 4 runs (90 atoms): 1,239 to 1,508 s each on 16 vCPUs (AMD EPYC, Intel Xeon).", "rev-vdW-DF2 relaxation of a molecule, and its single points in four functionals, in VASP, 2 runs (2 to 4 atoms): 132 to 213 s each on 16 vCPUs (AMD EPYC)."]}